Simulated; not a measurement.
{"formula": "BaLaMnSe4", "space_group": "Cmcm", "property": "relaxed structure and formation energy", "method": {"name": "r²SCAN+rVV10", "program": "dft"}, "notes": ["A learned potential took the relaxation's first steps, and DFT finished it. No distortion of lower symmetry was looked for, except any that an order of spins or orbitals brings, so the crystal may be unstable against one.", "The hull is built from a list of measured and predicted phases of these elements, in the same method. Most of those were relaxed by a learned potential and then loosely by DFT, which in a few left the potential's cell as it was.", "In our tests the cohesive energies of 22 transition metals missed by 0.4 eV per atom on average, and a compound carries its elements' errors in proportion.", "The states at the Fermi level are averaged over about 0.1 eV.", "A label such as Se1 counts that element's sites, in the structure's order.", "Our list of phases has no other structure of this formula, so none was compared.", "Without a U, r²SCAN+rVV10 can turn an insulating sulfide or selenide with moments into a metal, as r²SCAN did GaV₄S₈ in our tests, though most such metals had no gap in HSE06 either.", "r²SCAN+rVV10 can give a metal moments that are too large, or that the real one lacks, and can choose the wrong order."], "structure": {"cell": {"a": 6.85, "b": 15.811, "c": 6.919}, "sites": [["Ba", "4c", 0, 0.1076, 0.25], ["La", "4c", 0, 0.3828, 0.25], ["Mn", "4c", 0, 0.752, 0.25], ["Se", "4c", 0, 0.571, 0.25], ["Se", "4c", 0, 0.9118, 0.25], ["Se", "8d", 0.25, 0.25, 0]], "relaxed_in": "r²SCAN+rVV10", "before_relaxation": {"source": "a calculated one from the Alexandria database", "space_group": "Cmcm", "cell": {"a": 6.908, "b": 15.865, "c": 6.978}, "sites": [["Ba", "4c", 0, 0.1068, 0.25], ["La", "4c", 0, 0.3816, 0.25], ["Mn", "4c", 0, 0.7514, 0.25], ["Se", "4c", 0, 0.5707, 0.25], ["Se", "4c", 0, 0.91, 0.25], ["Se", "8d", 0.25, 0.25, 0]]}}, "values": {"formation_energy_eV_per_atom": -1.729, "energy_above_hull_meV_per_atom": 112, "cohesive_energy_eV_per_atom": 4.69, "band_gap_eV": 0.0, "states_at_fermi_level_per_eV_per_atom": 0.15, "unenhanced_sommerfeld_coefficient_mJ_per_K2_per_mol_of_atoms": 0.36, "density_g_per_cm3": 5.74, "volume_Å3_per_atom": 26.76, "magnetic_order": "ferromagnetic", "kind_of_order_is_decided_in_this_method": true, "net_moment_μB_per_formula_unit": 4.0, "dimensions_of_bonding": 3, "is_polar": false, "nearest_neighbours_Å": {"Mn–Se": 2.43, "La–Se": 2.97, "Ba–Se": 3.09}, "neighbours": {"Ba": "9 Se (1 at 3.09, 4 at 3.32 and 4 at 3.47 Å)", "La": "9 Se at 2.97 to 3.54 Å", "Mn": "6 Se (4 at 2.43, 1 at 2.53 and 1 at 2.86 Å) [MnSe₆ octahedron, uneven bonds]", "Se1": "1 Mn at 2.86 Å, 3 La (1 at 2.97 and 2 at 3.54 Å) and 2 Ba at 3.47 Å", "Se2": "1 Mn at 2.53 Å, 3 Ba (1 at 3.09 and 2 at 3.47 Å) and 2 La at 3.46 Å", "Se3": "2 Mn at 2.43 Å (180° apart), 2 La at 3.21 Å and 2 Ba at 3.32 Å"}, "lowest_mixture_of_other_formulas": [{"formula": "LaSe2", "space_group": "P2_1/c", "share_of_atoms": 0.429, "formation_energy_eV_per_atom": -2.043, "structure_is_from": "the Materials Project"}, {"formula": "Ba2MnSe3", "space_group": "Pnma", "share_of_atoms": 0.429, "formation_energy_eV_per_atom": -1.942, "structure_is_from": "the Materials Project"}, {"formula": "MnSe", "space_group": "P6_3/mmc", "share_of_atoms": 0.143, "formation_energy_eV_per_atom": -0.93, "structure_is_from": "the Materials Project"}], "energy_above_that_mixture_meV_per_atom": 112}, "notes_on_the_results": {"notes": ["Through its 9 Se, Ba shares faces with 5 La and 4 Mn, edges with 2 Ba and 2 La, and corners with 8 Ba and 1 Mn. Through its 9 Se, La shares faces with 5 Ba and 4 Mn, edges with 2 Ba and 2 La, and corners with 8 La and 1 Mn. Through its 6 Se, Mn shares faces with 4 Ba and 4 La, and corners with 1 Ba, 1 La and 4 Mn (Mn–Se–Mn 180°).", "The formation energy is relative to bcc Ba, double hcp La, antiferromagnetic δ-Mn (lower in r²SCAN+rVV10 than its usual form) and trigonal Se.", "It has no gap, as the valence and conduction bands overlap, by at least 0.41 eV."], "on_the_method": {"known_error": "On compounds with a large volume per atom in our tests, it missed measured formation enthalpies by 0.06 eV per atom and volumes by 1.7% on average. Its competing phases and elements may have used any of our builds. Put on one zero, their energies agreed within 0.13 meV per atom in nine of ten, but about one magnetic run in fifty ended in another state."}}, "run_times": {"relaxation_and_ground_state": ["The learned potential PET-OMat, first guess at the structure, which DFT may not use (14 atoms): 8 s on 4 vCPUs (AMD EPYC).", "r²SCAN+rVV10 single point (14 atoms, 36 k-points, spin-polarised): 22 s on 4 vCPUs (AMD EPYC).", "r²SCAN+rVV10 single point, 15 runs (spin-polarised): from 9 s (14 atoms, 96 k-points, light settings) to 1.9 min (56 atoms, 64 k-points, light settings) on 16 vCPUs (AMD EPYC), summing to 7.0 min.", "r²SCAN+rVV10 relaxation (14 atoms, 120 k-points, spin-polarised, 7 steps): 34 s on 16 vCPUs (AMD EPYC).", "r²SCAN+rVV10 single point with band energies, 4 runs (14 atoms, 300 k-points, spin-polarised): from 31 s (bands at 8 k-points) to 56 s (bands at 52 k-points) on 16 vCPUs (AMD EPYC), summing to 3.1 min.", "Together these used 2.9 vCPU-hours."]}}